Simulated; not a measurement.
{"material": "amorphous Al₃₆La₃₃Hf₃₁ oxynitride with 26% N", "family": "amorphous high-κ oxides", "design": {"base": "Al", "second": "Hf", "second_percent": 31, "third": "La", "third_percent": 33, "fourth": null, "fourth_percent": 0, "nitrogen": 26}, "nominal_atomic_percent": {"Al": 14.61, "Hf": 12.58, "La": 13.39, "N": 15.45, "O": 43.97}, "method": "One cell of this glass, which learned potentials quenched from the melt and DFT then relaxed. One cell's values scatter about the glass's. Springs kept the hot anions from pairing. So fast a quench leaves more disorder than a real glass has, and the composition may really crystallise or unmix. VASP then calculated the cells in r²SCAN+rVV10 at one k-point, without spin. A cell counts as relaxed if no force is over 0.15 eV/Å. A learned potential proposes how the ions follow a strain or a field, and directions in which it slides are pinned. That can leave one cell's modulus a fifth too high. The moduli are Voigt's averages, an upper bound. Neighbours are counted within 1.32 times the cation's usual distance to its three nearest anions, and their means are over the cations. The mean bond length averages each kind of bond's median. The formation energy is from the elements' crystals and molecules, whose runs had their own cutoff and k-meshes, with no correction. The electrons' responses are plain r²SCAN's. The spectrum is of independent electrons on a finer mesh, with the empty bands raised by HSE06's shift. Tauc's line is fitted where α is 30,000 to 200,000 per cm, and no gap is given where it ends well below the cells' lowest transitions. The index is at 633 nm, from ε∞ in a finite field, with that spectrum's dispersion.", "check_against_measurements": {"summary": "Against measurements on dense films and bulk glasses of oxides and oxynitrides, this method's mean error, and its root-mean-square error in a change, were: density 1% low and 5% (45 cases); Young's modulus 18% low and 21% (29 cases); index 1% high and 3% (34 cases); dielectric constant κ 3% low and 37% (76 cases); Tauc gap 13% low and 23% (31 cases, and 1 with no value). Over amorphous materials of all sorts, they were 1% high and 2% for 50 bond lengths, and 1% high and 13% for 53 coordination numbers. No formation energy or thermal conductivity was compared.", "properties": {"density": {"bar": "met", "least_change_taken_as_resolved": "12%"}, "Young's modulus": {"bar": "missed, with an error in a change of 21% (23% among films), against a bar of 11% and 64% for predicting no change", "least_change_taken_as_resolved": "26%"}, "refractive index": {"bar": "missed, with an error in a change of 4.1% among films, against a bar of 3.5% and 19% for predicting no change", "least_change_taken_as_resolved": "7%"}, "dielectric constant κ": {"bar": "missed, with an error in a change of 37% (45% among films), against a bar of 15% and 90% for predicting no change", "least_change_taken_as_resolved": "57%"}, "Tauc gap": {"bar": "missed, with an error in a change of 23%, against a bar of 9% and 39% for predicting no change", "least_change_taken_as_resolved": "26%"}, "mean bond length": {"bar": "missed, with an error in a change of 2.7% among films, against a bar of 2% and 22% for predicting no change", "least_change_taken_as_resolved": "4%"}, "mean coordination number": {"bar": "missed, with an error in a change of 13% (15% among films), against a bar of 10% and 69% for predicting no change", "least_change_taken_as_resolved": "17%"}}}, "known_limit": "In the comparison with measurements, five of nine films with much La or Zr had a calculated κ of 1.6 to 1.8 times the measured one, though two of LaLuO₃ had a third too little. So a rise in κ that comes from adding either may not be real.", "atoms_in_the_cell": {"Al": 14, "Hf": 12, "La": 13, "N": 15, "O": 42}, "density_g_per_cm3": 6.377, "youngs_modulus_gpa": 122.785, "mean_coordination": 5.41, "mean_bond_length_angstrom": 2.207, "formation_energy_ev_per_atom": -3.025, "bulk_modulus_gpa": 104.428, "shear_modulus_gpa": 47.079, "failures": [], "structure_from_the_learned_potential": {"cubic_cell_side_angstrom": 11.079, "positions_angstrom": {"Al": [[3.67, 4.17, 3.845], [10.496, 0.536, 2.507], [4.095, 6.101, 9.329], [1.116, 1.019, 8.467], [5.69, 2.693, 2.21], [10.838, 7.182, 10.992], [4.609, 1.276, 4.587], [2.208, 1.936, 2.502], [7.776, 7.063, 0.237], [3.681, 3.994, 0.947], [5.309, 5.55, 6.428], [8.518, 4.097, 1.469], [4.981, 8.853, 10.934], [7.72, 1.303, 2.613]], "Hf": [[5.57, 0.047, 7.69], [3.799, 0.701, 10.74], [4.451, 8.994, 5.46], [2.614, 9.015, 8.629], [0.205, 3.262, 6.991], [0.778, 6.251, 8.469], [8.856, 1.327, 8.297], [10.119, 3.216, 3.953], [9.945, 8.241, 2.348], [0.949, 5.205, 2.556], [9.082, 4.89, 9.225], [10.508, 9.146, 7.772]], "La": [[8.088, 10.307, 10.861], [0.126, 2.782, 11.027], [5.637, 10.051, 2.503], [3.566, 2.968, 7.704], [8.316, 10.11, 5.232], [1.561, 10.846, 5.682], [9.474, 6.377, 5.718], [2.214, 6.436, 5.712], [2.25, 9.074, 2.302], [6.447, 3.04, 10.158], [6.629, 7.853, 7.945], [7.256, 3.104, 5.82], [6.652, 6.279, 3.499]], "N": [[0.245, 4.808, 4.466], [4.866, 1.432, 9.108], [2.682, 6.927, 8.532], [10.715, 2.218, 8.658], [1.135, 10.324, 8.035], [10.851, 5.531, 10.172], [2.044, 3.6, 1.622], [0.306, 7.446, 6.825], [7.325, 2.692, 1.471], [3.852, 9.898, 7.241], [7.021, 5.595, 5.856], [6.09, 1.502, 3.564], [9.299, 8.089, 0.475], [0.507, 7.128, 1.778], [1.675, 1.821, 6.826]], "O": [[10.909, 9.927, 2.836], [9.211, 1.28, 3.554], [5.013, 5.084, 8.111], [7.865, 10.639, 2.226], [9.668, 2.696, 5.874], [6.619, 8.338, 0.562], [10.295, 4.0, 1.968], [7.939, 3.36, 8.193], [2.721, 5.61, 3.491], [4.851, 4.281, 2.491], [4.98, 1.652, 6.254], [5.007, 7.554, 9.717], [2.102, 1.556, 9.847], [4.029, 4.877, 10.608], [7.542, 0.82, 6.841], [5.445, 10.67, 0.311], [2.541, 8.555, 4.639], [0.339, 8.114, 9.559], [3.354, 2.389, 3.845], [10.236, 0.902, 0.85], [5.692, 8.271, 3.922], [9.373, 10.511, 8.824], [3.966, 10.741, 4.315], [10.163, 5.024, 7.523], [4.574, 2.413, 0.798], [4.294, 4.448, 5.463], [7.772, 1.268, 9.883], [7.823, 6.383, 9.644], [8.865, 3.742, 10.796], [1.687, 4.6, 7.454], [4.57, 7.128, 6.238], [6.264, 9.672, 6.174], [10.393, 10.3, 6.02], [8.348, 4.103, 3.766], [8.698, 8.355, 6.906], [8.709, 7.685, 3.803], [4.098, 8.503, 1.402], [0.644, 1.606, 3.296], [6.474, 9.856, 8.967], [7.77, 5.724, 1.407], [2.708, 0.493, 1.601], [3.366, 9.786, 10.289]]}}, "structure_relaxed_by_dft": {"cubic_cell_side_angstrom": 11.069, "positions_angstrom": {"Al": [[3.676, 4.172, 3.836], [10.494, 0.531, 2.526], [4.094, 6.102, 9.312], [1.107, 1.021, 8.452], [5.69, 2.677, 2.211], [10.811, 7.156, 10.992], [4.596, 1.28, 4.589], [2.216, 1.941, 2.501], [7.749, 7.054, 0.242], [3.693, 4.005, 0.945], [5.314, 5.538, 6.413], [8.48, 4.088, 1.552], [4.973, 8.868, 10.904], [7.719, 1.28, 2.63]], "Hf": [[5.584, 0.058, 7.678], [3.782, 0.722, 10.726], [4.461, 8.989, 5.443], [2.646, 9.006, 8.618], [0.222, 3.275, 6.957], [0.762, 6.242, 8.466], [8.848, 1.315, 8.282], [10.142, 3.197, 3.923], [9.922, 8.258, 2.346], [0.951, 5.203, 2.543], [9.067, 4.863, 9.246], [10.491, 9.131, 7.77]], "La": [[8.078, 10.313, 10.871], [0.1, 2.774, 11.024], [5.596, 10.077, 2.478], [3.563, 2.969, 7.702], [8.303, 10.068, 5.193], [1.552, 10.799, 5.687], [9.479, 6.339, 5.706], [2.218, 6.419, 5.698], [2.237, 9.059, 2.304], [6.444, 3.035, 10.167], [6.631, 7.845, 7.932], [7.249, 3.09, 5.795], [6.622, 6.282, 3.495]], "N": [[0.273, 4.79, 4.482], [4.865, 1.454, 9.098], [2.664, 6.914, 8.531], [10.703, 2.226, 8.638], [1.146, 10.308, 8.031], [10.845, 5.495, 10.188], [2.045, 3.6, 1.617], [0.305, 7.433, 6.796], [7.319, 2.645, 1.467], [3.864, 9.887, 7.229], [7.031, 5.574, 5.832], [6.093, 1.492, 3.579], [9.278, 8.07, 0.471], [0.5, 7.139, 1.782], [1.676, 1.816, 6.807]], "O": [[10.915, 9.927, 2.876], [9.21, 1.269, 3.569], [5.012, 5.102, 8.096], [7.875, 10.581, 2.301], [9.653, 2.747, 5.847], [6.597, 8.337, 0.54], [10.295, 4.017, 1.968], [7.935, 3.347, 8.194], [2.73, 5.61, 3.471], [4.863, 4.276, 2.489], [4.975, 1.651, 6.254], [4.964, 7.587, 9.674], [2.1, 1.564, 9.829], [4.059, 4.878, 10.592], [7.538, 0.826, 6.814], [5.443, 10.671, 0.286], [2.547, 8.543, 4.643], [0.264, 8.08, 9.522], [3.36, 2.395, 3.84], [10.215, 0.882, 0.866], [5.735, 8.317, 3.914], [9.364, 10.491, 8.829], [3.955, 10.735, 4.317], [10.163, 5.017, 7.546], [4.563, 2.41, 0.802], [4.305, 4.435, 5.452], [7.774, 1.267, 9.875], [7.797, 6.351, 9.648], [8.837, 3.752, 10.837], [1.693, 4.602, 7.437], [4.587, 7.118, 6.202], [6.262, 9.68, 6.174], [10.355, 10.322, 6.037], [8.342, 4.081, 3.671], [8.69, 8.322, 6.907], [8.724, 7.667, 3.804], [4.08, 8.504, 1.378], [0.637, 1.637, 3.283], [6.465, 9.847, 8.962], [7.712, 5.716, 1.417], [2.716, 0.492, 1.61], [3.355, 9.802, 10.277]]}}, "run_times": ["melt and quench on the learned potential PET-MAD-S 1.6 (with VASP's single points, to correct its pressure), 6 runs (96 to 101 atoms): 7,631 to 8,719 s each on 4 vCPUs (AMD EPYC).", "r²SCAN+rVV10 relaxation in VASP, 6 runs (96 to 101 atoms): 594 to 1,578 s each on 16 vCPUs (AMD EPYC, Intel Xeon).", "r²SCAN response to a field in VASP, 4 runs (96 to 99 atoms): 1,276 to 2,830 s each on 16 vCPUs (AMD EPYC, Intel Xeon).", "r²SCAN+rVV10 force constants in VASP, 4 runs (96 to 99 atoms): 608 to 2,273 s each on 16 vCPUs (AMD EPYC, Intel Xeon).", "r²SCAN+rVV10 elastic constants in VASP, 6 runs (96 to 101 atoms): 1,323 to 3,138 s each on 16 vCPUs (AMD EPYC, Intel Xeon).", "HSE06 levels in VASP, 4 runs (96 to 99 atoms): 352 to 442 s each on 16 vCPUs (AMD EPYC).", "r²SCAN optical spectrum in VASP, 4 runs (96 to 99 atoms): 651 to 1,446 s each on 16 vCPUs (AMD EPYC, Intel Xeon)."]}